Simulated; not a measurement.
{"formula": "Hf3AlO", "space_group": "Cmcm", "property": "Bader charges", "method": {"name": "r²SCAN, with Bader's analysis of the density", "program": "our DFT code", "known_error": "In our tests on over 100 crystals, our DFT code's and VASP's mean charges of an element differed by 0.01 e in the median, and by about 0.3 e at most, in perchlorates, where our DFT code's match a calculation with all the electrons."}, "notes": ["Sites are numbered by element in the order of the structure's list, and are given only where an element's atoms differ by 0.05 e or more.", "A Bader charge is not an oxidation state: in a salt it's usually smaller, and in an alloy it also counts how the atoms share the space.", "Our own script averages the atoms' charges, and gives any maximum of the density on a bond between two like atoms of a non-metal or metalloid to those atoms.", "Electrons between the atoms, as in an electride, count as an atom's unless the density has a maximum there.", "The values leave out spin–orbit coupling."], "values": {"mean_charges_e": {"Hf": 0.95, "Al": -1.35, "O": -1.51}, "charges_of_unlike_sites_e": {"Hf1": 0.86, "Hf2": 1.0}, "mean_basin_volumes_Å3": {"Hf": 16.9, "Al": 21.1, "O": 10.5}}, "structure": {"cell": {"a": 3.293, "b": 11.377, "c": 8.796}, "sites": [["Hf", "4c", 0, 0.0432, 0.25], ["Hf", "8f", 0, 0.3631, 0.0461], ["Al", "4c", 0, 0.7417, 0.25], ["O", "4a", 0, 0, 0]], "relaxed_in": "r²SCAN", "starting_structure": "a calculated one from the Alexandria database"}, "ground_state": {"method": "r²SCAN", "program": "our DFT code", "energy_above_hull_meV_per_atom": 54, "magnetic_order": "none"}, "run_times": {"this_property": ["Our DFT code, r²SCAN single point with Bader charges (10 atoms, 600 k-points): 58 s on 4 vCPUs (AMD EPYC)."]}}